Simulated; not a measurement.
{"formula": "YAlO3", "space_group": "R-3c", "property": "elastic stiffness", "method": {"name": "r²SCAN, from the stresses under small strains with the atoms relaxed, at 0 K", "program": "dft", "known_error": "In our tests of r²SCAN on semiconductors and insulators without moments, the bulk modulus was typically 6% from the measured one (167 crystals), and the shear modulus 4%, mostly too high (57)."}, "notes": ["The remaining notes are on the crystal's structure and ground state.", "The gap in r²SCAN is typically 20 to 30% too narrow, by our tests."], "caution": "Some of these results are doubtful; see the notes after them.", "structure": {"cell": {"a": 5.261, "c": 12.638}, "sites": [["Y", "6a", 0, 0, 0.25], ["Al", "6b", 0, 0, 0], ["O", "18e", 0.4264, 0, 0.25]], "relaxed_in": "r²SCAN", "starting_structure": "a calculated one from the Open Quantum Materials Database"}, "values": {"bulk_modulus_GPa": null, "shear_modulus_GPa": null, "young_modulus_GPa": null, "poisson_ratio": null, "elastically_stable": null, "elastic_constants_GPa": null, "density_g_per_cm3": 5.39}, "measured": ["Measured on YAlO3 (orthorhombic, Pnma): density 5.35 g/cm³ (single crystal, undoped).", "Measured on YAlO3 (orthorhombic perovskite, Pnma): density 5.35 g/cm³.", "Measured on YAlO3 (perovskite, Pnma): density 5.37 g/cm³ (single crystal)."], "ground_state": {"method": "r²SCAN", "program": "dft", "energy_above_hull_meV_per_atom": 26, "magnetic_order": "none"}, "notes_on_the_results": {"notes": ["A strain of about 1% moves atoms by up to 0.19 Å, too far for the stresses to be taken as linear in it, so there are no reliable elastic constants. The crystal is very soft along that motion, or unstable. Atoms of the site O move furthest, one of them roughly along [11−1], under the strain ε₁ = −0.2%, ε₂ = −0.8%, ε₆ = −0.9% (x along a and y in the plane of a and b).", "A linear fit to the stresses all the same gives, in GPa, C₁₁ = 381, C₁₂ = 135, C₁₃ = 125, C₃₃ = 393, C₄₄ = 126, C₁₄ = 18.2 (atoms relaxed under strains of about 1%, x along a and y in the plane of a and b). Hill's mean of those gives a bulk modulus of 214 GPa and a shear modulus of 125 GPa. These numbers may be far off, and don't count as results.", "The remaining notes are on the crystal's structure and ground state.", "The crystal lies 26 meV per atom above another structure of this formula, one from the Materials Project in space group Pnma."]}, "run_times": {"this_property": ["r²SCAN relaxation in a fixed cell for the elastic constants, 4 runs (10 atoms, 6×6×6 k-mesh): from 7 s (3 steps) to 14 s (8 steps) on 16 vCPUs (AMD EPYC), summing to 40 s."]}}